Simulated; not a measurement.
{"fragment": "PF3", "formula": "PF3", "face": "NiSi₂(111)", "about": "Part of a network of reactions for the thermal atomic layer deposition of NiSi2 on itself. The slab was cut from the crystal at rev-vdW-DF2's lattice (a = 5.437 Å), and is 10.9 Å thick, with its lowest 50% of atoms held and Si outermost. In rev-vdW-DF2 it had the lowest surface energy of 18 endings of 9 low-index faces that aren't polar, each in its smallest cell, at chemical potentials midway between those of the film's equilibria with its two neighbouring solids. In rev-vdW-DF2's tests of this slab with Cl, CO and an adatom, a finer k-mesh than the energies' moved an energy of adsorption by up to 0.02 eV (2.5%), a wider cell (where the site was the same) by 0.009 eV (1.1%), and more held layers by 0.01 eV (1.2%), where the percentages are of those energies' mean size.", "method": "Plane-wave PAW DFT. rev-vdW-DF2 made the structures and vibrations, from starts that learned potentials proposed, and r²SCAN+rVV10, optB88-vdW and RPBE are single points on those structures. optB88-vdW is close kin to rev-vdW-DF2, so their agreement shows little, and RPBE has no dispersion, so it binds large fragments too weakly. A star marks what is adsorbed. Each fragment is alone in its cell on a clean face, where a film that grows is crowded and rough. Energies are electronic, with no zero-point energy unless they say so. The slab is Ni36Si72, with its lowest 54 atoms held, in a cell of 1.15 nm² by 27.5 Å, with a dipole correction. Its k-mesh is 2×2 shifted for structures and 3×3 shifted for energies, which are extrapolated from a Gaussian smearing of 0.2 eV. Each energy had a search for lower electronic states. rev-vdW-DF2's also tested for a magnet, and the other methods have spin only where it found one. Free molecules and solids were relaxed in rev-vdW-DF2 too, in cells and meshes of their own, and each method has one cutoff for them and the slab. Atoms count as bonded within 1.22 times the sum of their covalent radii plus 0.1 Å, and hollows of different stacking aren't told apart. Wavenumbers are with the slab held still, so by the reduced mass the stretch of a bond to one of its atoms is too low, by up to about half where that atom is much the lighter.", "search": "The learned potential PET-MAD relaxed 112 starts, which were made by docking it at random sites. It then tried 64 changes to the lowest. Another learned potential relaxed 144 more starts. DFT relaxed 5 of the proposed structures.", "known_errors": ["Against 9 binding energies of H, O and small molecules on Ru, Rh and Ir, derived from measurements, the mean absolute error was 0.33 eV (29% of the mean size) in rev-vdW-DF2, 0.49 (43%) in r²SCAN+rVV10, 0.33 (29%) in optB88-vdW and 0.29 (25%) in RPBE. In rev-vdW-DF2, all of them were too strong. RPBE's error is mostly that of NH₃ and two alkanes, which it binds too weakly or not at all. In rev-vdW-DF2, 7 differences between them of over 0.2 eV (0.61 on average) were 25% off, and 100% had the right sign. So rev-vdW-DF2 missed our pass mark (0.2 eV and 25%, with differences under 50% off and 85% right in sign). Trends between faces are barely tested. No measured case had a halogen, a precursor or a large ligand, or was on Mo or a compound.", "A random 75 early fragments were searched again, about three times as hard and from another seed. In rev-vdW-DF2 that found a state over 0.1 eV lower (3% of a mean formation energy) in 6 of them, by at most 0.8 eV. The larger ones among them had had about 50 to 65 starts on PET-MAD, where later ones have 112."], "first_starts_that_became_something_else_on_PET-MAD": {"PF2* + F*": 26, "PF* + 2 F*": 5, "3 F* + P*": 1}, "adsorption_energy_eV": {"reaction": "PF3(g) → PF3*", "rev-vdW-DF2": -0.3, "r²SCAN+rVV10": -0.34, "optB88-vdW": -0.36, "RPBE": 0.14, "range": "0.50 eV, 175% of their mean size (0.06 eV without RPBE)", "signs": "differ, but only by RPBE's"}, "formation_energy_eV": {"reaction": "3 HF(g) + PH3(g) → PF3* + 3 H2(g)", "rev-vdW-DF2": -1.71, "r²SCAN+rVV10": -1.74, "optB88-vdW": -1.9, "RPBE": -0.87, "range": "1.03 eV, 66% of their mean size (0.19 eV without RPBE)", "signs": "agree"}, "desorption": {"about": "Whole, by detailed balance with an ideal gas, assuming that every collision sticks with no barrier, on 15 sites a nm². It may react sooner. The adsorbate's atoms vibrate harmonically on a rigid slab, with imaginary modes and those under 50 cm⁻¹ raised to that, which understates the entropy of what is loosely bound.", "°C": [200, 300, 400], "rev-vdW-DF2_zero_point_change_on_adsorbing_eV": 0.02, "free_energy_of_adsorption_at_10_Pa_eV": {"rev-vdW-DF2": [0.84, 1.06, 1.28], "r²SCAN+rVV10": [0.8, 1.03, 1.25], "optB88-vdW": [0.78, 1.01, 1.23]}, "log10_rate_constant_per_s": {"rev-vdW-DF2": [12.9, 13.2, 13.5], "r²SCAN+rVV10": [12.5, 12.9, 13.2], "optB88-vdW": [12.3, 12.7, 13.0], "range": [0.6, 0.5, 0.5]}, "unbound_at_this_structure_or_too_weakly_bound_for_a_rate_in": ["RPBE"]}, "in_rev-vdW-DF2": {"bonded": "no bond to the slab", "bonds_to_the_slab_Å": "none, and the nearest contact is 3.27 Å", "own_bonds_Å": {"F1–P2": 1.6, "P2–F3": 1.6, "P2–F4": 1.6}, "bader_charge_e": -0.11, "bader_charges_e": {"F1": -0.8, "P2": 2.28, "F3": -0.8, "F4": -0.8}, "work_function_eV": {"clean": 4.74, "with_it": 5.2}, "largest_move_of_a_slab_atom_Å": 0.02, "wavenumbers_cm-1": "26 26 36 44 99 99 320 320 444 774 774 785", "poses_and_their_eV_above_it_on_the_structures_mesh": [["no bond to the slab", 0.0], ["P to 1 Si", 0.26], ["P to 1 Ni", 0.32]], "structure_Å": "F1 0.00 0.00 3.23; P2 1.20 0.67 2.42; F3 2.39 -0.02 3.23; F4 1.22 2.06 3.21"}, "run_times": ["a search for a fragment's poses with the learned potential PET-MAD (112 atoms): 1,137 s on 16 vCPUs (Intel Xeon).", "relaxations with a learned potential, and not DFT (112 atoms): 23 s on one shared H100.", "rev-vdW-DF2 relaxation of a slab, 6 runs (108 to 112 atoms): 33 to 155 s each on 16 vCPUs (AMD EPYC, Intel Xeon).", "rev-vdW-DF2 single point on a slab, with a search for lower electronic states, 3 runs (108 to 112 atoms): 26 to 499 s each on 16 vCPUs (AMD EPYC, Intel Xeon).", "r²SCAN+rVV10 single point on a slab, with a search for lower electronic states, 2 runs (108 to 112 atoms): 128 to 184 s each on 16 vCPUs (AMD EPYC).", "optB88-vdW single point on a slab, with a search for lower electronic states, 2 runs (108 to 112 atoms): 47 to 144 s each on 16 vCPUs (AMD EPYC, Intel Xeon).", "RPBE single point on a slab, with a search for lower electronic states, 2 runs (108 to 112 atoms): 41 to 45 s each on 16 vCPUs (AMD EPYC).", "rev-vdW-DF2 force constants of an adsorbate by finite differences in the DFT code (112 atoms): 928 s on 16 vCPUs (Intel Xeon)."]}